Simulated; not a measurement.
{"formula": "Zr3TiSb2", "space_group": "Immm", "property": "altermagnetism and spin splitting", "method": {"name": "r²SCAN", "program": "dft", "known_error": "Its classing of a given order agreed with a second analysis for all 137 antiferromagnets in our tests, so it is as sure as the calculated order and structure."}, "notes": ["In the calculated order, spins are opposed in all of the Ti–Ti pairs at 3.95 Å and in none at 4.21 Å. The real crystal's pattern can be another.", "The values leave out spin–orbit coupling."], "caution": "The crystal's structure or ground state is in some doubt; see the notes after the results.", "structure": {"cell": {"a": 3.953, "b": 4.213, "c": 15.644}, "sites": [["Zr", "2a", 0, 0, 0], ["Zr", "4j", 0.5, 0, 0.176], ["Ti", "2c", 0.5, 0.5, 0], ["Sb", "4j", 0.5, 0, 0.3645]], "relaxed_in": "r²SCAN", "starting_structure": "a calculated one from the Alexandria database"}, "values": {"is_altermagnet": false, "largest_spin_moment_within_a_sphere_μB": 0.82}, "ground_state": {"method": "r²SCAN", "program": "dft", "energy_above_hull_meV_per_atom": 0, "magnetic_order": "antiferromagnetic"}, "notes_on_the_results": {"notes": ["It isn't an altermagnet, since a translation takes one spin's atoms to the other's, which makes the two spins' bands the same at every k-point. None of the orders that were searched is one.", "The remaining notes are on the crystal's structure and ground state.", "Only some starts reach its moments, and DFT often gives such a metal moments that the real one lacks, so this one's may not be real."]}}